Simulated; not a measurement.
{"formula": "TlPuVO6", "space_group": "C2", "property": "effective masses", "method": {"name": "r²SCAN without spin–orbit coupling or phonons, as the bare bands' conductivity masses, averaged over each edge's carriers at 300 K", "program": "The DFT code and BoltzTraP2 26.3.1"}, "notes": ["A carrier's mass is the harmonic mean over directions.", "The distance to the next band is the least at one k-point, among the states within 0.1 eV of the edge.", "A density-of-states mass is that of one band with both spins which would hold as many carriers.", "The moments are held in their order, which a real crystal may have lost at 300 K. Another order, even of nearly the same energy, can halve or double a heavy mass.", "Values are capped at 50 mₑ. A heavier mass is only rough, and the interpolation's noise can make it far too light.", "In reality an actinide's 5f bands are much changed by spin–orbit coupling and by correlation, which are left out, so the figures for any edge that is made of them are only a rough guide.", "Coordinates of k are in the reciprocal axes of the conventional cell.", "The remaining notes are on the crystal's structure and ground state.", "A partly filled 5f shell has several states in r²SCAN, and a calculation can end in one that is up to 0.1 eV per atom above the lowest, with another gap and another ranking of the magnetic orders.", "r²SCAN puts the filled 5f levels of plutonium too high and the empty ones too low, so the real gap may be much wider than r²SCAN's, as it was by 1.5 to 2 eV in our tests of three dioxides.", "r²SCAN can choose the wrong magnetic order, or give one to a crystal that really has none."], "caution": "Some of these results are doubtful; see the notes after them.", "structure": {"cell": {"a": 5.014, "b": 11.19, "c": 5.894, "beta": 95.98}, "sites": [["Tl", "2a", 0, 0, 0], ["Pu", "2b", 0, 0.7162, 0.5], ["V", "2b", 0, 0.4383, 0.5], ["O", "4c", 0.1413, 0.5387, 0.3325], ["O", "4c", 0.2486, 0.7175, 0.7338], ["O", "4c", 0.248, 0.8565, 0.3473]], "relaxed_in": "r²SCAN", "starting_structure": "a calculated one from the Alexandria database"}, "values": {"electron_mass_mₑ": 20, "electron_masses_by_direction_mₑ": {"at 2° from a": 12, "along b": 17, "at 2° from the normal to the ab plane": "over 50"}, "electron_density_of_states_mass_mₑ": 9.3, "effective_density_of_conduction_states_at_300_K_per_cm3": 7.1e+20, "conduction_bottom_at": "zone-boundary point k = (0, 1, 0.5)", "distance_to_the_next_conduction_band_of_its_spin_eV": 0.45, "distance_to_the_conduction_bottom_of_the_other_spin_eV": 0.36, "hole_mass_mₑ": 10, "hole_masses_by_direction_mₑ": {"along b": 6.3, "at 4° from [10−1]": 11, "at 5° from [101]": 26}, "hole_density_of_states_mass_mₑ": 11, "effective_density_of_valence_states_at_300_K_per_cm3": 9.2e+20, "valence_top_at": "zone-boundary point k = (0, 1, 0)", "distance_to_the_next_valence_band_of_its_spin_eV": 0.12, "distance_to_the_valence_top_of_the_other_spin_eV": 0.14}, "ground_state": {"method": "r²SCAN", "program": "dft", "energy_above_hull_meV_per_atom": 38, "magnetic_order": "ferromagnetic", "kind_of_order_is_decided_in_this_method": false}, "notes_on_the_results": {"notes": ["Electrons, whose edge lies at the zone-boundary point k = (0, 1, 0.5): 11.9 mₑ at 2° from a, 17.4 along b and 170 at 2° from the normal to the ab plane, with a harmonic mean of 20.4. Their density-of-states mass, that of one band with both spins which would hold as many carriers as all their valleys do, is 9.26 mₑ. At the edge's own wavevector, the next band of its spin lies 0.75 eV higher. Among the states within 0.1 eV of the edge, that vertical distance falls to about 0.45 eV. The other spin's edge lies about 0.36 eV higher.", "HSE06 puts the valence top at zone-boundary point k = (0, 0, 0.5), so the holes' masses may differ from these.", "The gap of these bands, 1.44 eV, is well under HSE06's, 2.69, so their edges may be other states than the real ones, or have other shapes.", "The remaining notes are on the crystal's structure and ground state.", "The ground state's moments on plutonium are the spins alone, without the orbital moments that spin–orbit coupling brings. The real moments on plutonium, and their order, may be quite different, or they may vanish.", "The magnetic order is undecided, since the lowest states are too close to rank with confidence."], "on_the_method": {"known_error": "We have no test on magnets or on bands as narrow as its electrons' and holes', whose masses depend strongly on the functional, and whose real carriers often hop as small polarons."}}, "run_times": {"this_property": ["r²SCAN single point with band energies, 6 runs (9 atoms, 240 k-points, spin-polarised): from 19 s (bands at 1 k-point) to 86 s (bands at 296 k-points) on 16 vCPUs, summing to 5.5 min.", "BoltzTraP2, band interpolation and Boltzmann transport (9 atoms, 6 bands, 428 irreducible k-points): 14 s on 4 vCPUs (AMD EPYC).", "Together these used 88 vCPU-minutes."]}}